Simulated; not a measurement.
{"material": "amorphous Si₀.₈Al₀.₂O₁.₉ on GaN", "family": "amorphous insulators on GaN and silicon carbide", "design": {"channel": "GaN", "host": "Si", "guest": "Al", "share": 0.2, "nitrogen": 0}, "what": "one cell of amorphous Si₀.₈Al₀.₂O₁.₉", "formula": "Al8O76Si32", "method": "Quenched from the melt with the learned potential PET-MAD, which also gave the vibrations, and relaxed with its cell in r²SCAN (our DFT code). The gap with vibrations is from one snapshot, so its difference from the gap at rest is noisy. A gap is at Γ. It passes over one filled level for every 20 anions, and up to as many empty ones that are spread over fewer than ten atoms. The optical permittivity is from r²SCAN in VASP.", "check_against_measurements": {"summary": "Barriers for holes were compared with 18 photoemission values from three groups, mostly of simple oxides on GaN. A change of insulator within one group's values was 0.63 eV off, against 1.03 eV for predicting no change, but among the metal oxides alone it was hardly better than predicting no change. Barriers for electrons failed the same check (1.6 eV off, no better than no change), and oxynitrides, the interface's own dipole and the other properties are unchecked.", "properties": {"barrier for holes": {"bar": "missed, with an error in a change of 0.63 eV, where 0.5 was allowed and predicting no change gives 1.03", "least_change_taken_as_resolved": "0.65 eV"}}, "failed": {"barrier for electrons": "an error in a change of 1.63 eV, against a bar of 0.50 and 1.60 for predicting no change"}}, "known_limit": "Against 12 measured cases on GaN and SiC, ten of this method's conduction edges were within about 0.8 eV, as often high as low. MgO's was about 3 eV too low, and that of an oxide of Al and Ti 1.5 eV too high. So a change in the barrier for electrons between insulators was no better than predicting none.", "caveats": ["By our own rule, a cell is partly crystallised if its cations' strongest Bragg peak is over half a perfect crystal's. Glassy ones have 0.15 to 0.4 of it, and some lie between.", "The hybrid's gaps of these glasses can miss those of real films by about 2 eV either way. Silica's is 9.9 eV against a measured 8.9 (Afanas'ev and Stesmans, 2000), and MgO's barriers on GaN are 2.3 eV for holes and 0.1 for electrons, against a measured 1.2 and 2.8 (Supardan and colleagues, 2019)."], "quench_ps": 13.8, "partly_crystallised": false, "density_g_cm3": 2.328, "optical_permittivity_zz": 2.241, "gap_ev": {"r2scan": 5.43, "hse06": 6.562, "dielectric_dependent_pbe0": 9.377, "dielectric_dependent_pbe0_with_vibrations": 8.817}, "cations": {"Al": {"anions_around": 4.25, "median_bond_angstrom": 1.762}, "Si": {"anions_around": 4.031, "median_bond_angstrom": 1.616}}, "largest_force_left_ev_angstrom": 0.062, "structure_from_learned_potential": {"lattice_angstrom": [[11.901, 0.0, 0.0], [0.0, 11.901, 0.0], [0.0, 0.0, 11.901]], "sites_fractional": [["O", 0.6457, 0.9606, 0.1656], ["O", 0.1907, 0.8535, 0.5572], ["O", 0.7717, 0.6707, 0.6062], ["O", 0.3443, 0.9437, 0.6809], ["Si", 0.0736, 0.1492, 0.9265], ["Si", 0.1062, 0.9256, 0.3055], ["Al", 0.6087, 0.8327, 0.9134], ["Si", 0.8191, 0.6066, 0.3181], ["O", 0.4967, 0.104, 0.0823], ["O", 0.0542, 0.8585, 0.8071], ["O", 0.9916, 0.2959, 0.6576], ["Si", 0.9165, 0.2133, 0.1254], ["O", 0.6092, 0.5036, 0.7035], ["O", 0.288, 0.4257, 0.1771], ["Al", 0.6942, 0.6221, 0.718], ["Si", 0.048, 0.7509, 0.8866], ["Al", 0.9206, 0.2207, 0.5517], ["O", 0.4206, 0.547, 0.0993], ["O", 0.3866, 0.5287, 0.5366], ["Si", 0.3574, 0.9884, 0.3583], ["O", 0.0882, 0.8223, 0.2161], ["Si", 0.0513, 0.1685, 0.3346], ["O", 0.3326, 0.5892, 0.7531], ["Si", 0.7378, 0.0207, 0.8151], ["O", 0.2836, 0.8346, 0.1124], ["O", 0.395, 0.9165, 0.4683], ["Si", 0.4073, 0.4024, 0.4908], ["O", 0.0696, 0.2743, 0.8757], ["O", 0.5251, 0.4825, 0.2726], ["O", 0.636, 0.1663, 0.5108], ["O", 0.7984, 0.1416, 0.1228], ["O", 0.9221, 0.7188, 0.9083], ["O", 0.0165, 0.0706, 0.8335], ["Si", 0.8505, 0.4681, 0.8788], ["O", 0.8213, 0.1523, 0.6372], ["O", 0.9661, 0.562, 0.6289], ["O", 0.3711, 0.2497, 0.9636], ["O", 0.6788, 0.9587, 0.9161], ["O", 0.9569, 0.2258, 0.253], ["Si", 0.1683, 0.7622, 0.1263], ["Si", 0.7604, 0.0414, 0.2077], ["Si", 0.0561, 0.8728, 0.5462], ["O", 0.7315, 0.1, 0.3266], ["Si", 0.2689, 0.6184, 0.8691], ["O", 0.8962, 0.6375, 0.4246], ["O", 0.3057, 0.3194, 0.5454], ["O", 0.7098, 0.4285, 0.1605], ["O", 0.6495, 0.0467, 0.7098], ["Si", 0.6888, 0.2574, 0.8578], ["O", 0.0037, 0.1511, 0.0424], ["Si", 0.3251, 0.8648, 0.5727], ["Si", 0.3226, 0.6195, 0.616], ["Si", 0.3091, 0.1651, 0.8764], ["O", 0.644, 0.3046, 0.3312], ["O", 0.2443, 0.5207, 0.9611], ["O", 0.3523, 0.1186, 0.3879], ["O", 0.7108, 0.766, 0.0286], ["O", 0.8473, 0.9503, 0.775], ["Si", 0.3534, 0.8328, 0.9971], ["Al", 0.7522, 0.8214, 0.1612], ["O", 0.9765, 0.7697, 0.5834], ["Si", 0.283, 0.5358, 0.0937], ["O", 0.6361, 0.2718, 0.7204], ["Si", 0.8375, 0.4572, 0.1257], ["O", 0.0704, 0.0493, 0.2669], ["O", 0.3825, 0.3608, 0.3642], ["O", 0.7658, 0.148, 0.8605], ["O", 0.8991, 0.3433, 0.0845], ["Si", 0.9818, 0.9645, 0.7593], ["O", 0.1612, 0.2466, 0.3359], ["O", 0.7219, 0.5192, 0.3605], ["O", 0.7655, 0.7133, 0.255], ["Si", 0.394, 0.9486, 0.8056], ["Si", 0.6889, 0.1523, 0.6334], ["O", 0.9736, 0.4505, 0.8285], ["O", 0.0335, 0.8954, 0.4154], ["Al", 0.2891, 0.2476, 0.3975], ["O", 0.4818, 0.8768, 0.0434], ["O", 0.111, 0.7652, 0.0038], ["O", 0.2577, 0.2199, 0.7654], ["O", 0.3438, 0.7078, 0.9403], ["Si", 0.6502, 0.432, 0.285], ["Al", 0.7832, 0.6825, 0.924], ["Si", 0.0445, 0.348, 0.7668], ["Al", 0.2901, 0.3389, 0.6945], ["Si", 0.8987, 0.6584, 0.5604], ["Si", 0.4857, 0.232, 0.0327], ["O", 0.3007, 0.9113, 0.9014], ["O", 0.2397, 0.9303, 0.326], ["O", 0.4943, 0.8624, 0.8248], ["O", 0.4277, 0.3736, 0.7353], ["Si", 0.511, 0.9812, 0.1373], ["O", 0.6682, 0.7228, 0.8293], ["O", 0.2031, 0.1137, 0.9469], ["Si", 0.4294, 0.435, 0.1868], ["O", 0.2048, 0.6329, 0.1505], ["O", 0.7939, 0.5702, 0.8149], ["O", 0.771, 0.3611, 0.8749], ["O", 0.1919, 0.6142, 0.5897], ["O", 0.4429, 0.9666, 0.2519], ["Al", 0.0977, 0.563, 0.6853], ["O", 0.5299, 0.3692, 0.5424], ["O", 0.822, 0.2746, 0.4543], ["O", 0.1343, 0.6524, 0.8206], ["O", 0.8377, 0.5293, 0.0051], ["Si", 0.7139, 0.214, 0.4043], ["O", 0.41, 0.0797, 0.8393], ["O", 0.8404, 0.9331, 0.2006], ["Si", 0.5477, 0.3886, 0.6771], ["O", 0.019, 0.9755, 0.6293], ["O", 0.8923, 0.5352, 0.222], ["O", 0.5892, 0.2576, 0.9467], ["O", 0.0104, 0.1506, 0.4612], ["O", 0.3776, 0.7407, 0.5957], ["O", 0.1578, 0.4233, 0.724], ["O", 0.4846, 0.3211, 0.134]]}, "structure_after_r2scan": {"lattice_angstrom": [[11.896, 0.191, 0.056], [0.191, 12.044, -0.338], [0.056, -0.338, 11.614]], "sites_fractional": [["O", 0.6514, 0.9667, 0.1672], ["O", 0.1887, 0.8435, 0.5433], ["O", 0.775, 0.6744, 0.6087], ["O", 0.3332, 0.9346, 0.6843], ["Si", 0.0782, 0.1452, 0.9195], ["Si", 0.0998, 0.9422, 0.3051], ["Al", 0.6106, 0.8289, 0.9126], ["Si", 0.8111, 0.6067, 0.3256], ["O", 0.5025, 0.1062, 0.0812], ["O", 0.0391, 0.8321, 0.8009], ["O", 0.9744, 0.3286, 0.6464], ["Si", 0.9141, 0.2207, 0.1224], ["O", 0.6185, 0.4959, 0.695], ["O", 0.2723, 0.4251, 0.177], ["Al", 0.7012, 0.6129, 0.7142], ["Si", 0.0479, 0.7395, 0.8933], ["Al", 0.9116, 0.2345, 0.5507], ["O", 0.4188, 0.5389, 0.1314], ["O", 0.3982, 0.5311, 0.5234], ["Si", 0.3557, 0.9971, 0.3618], ["O", 0.0921, 0.829, 0.2226], ["Si", 0.0445, 0.1775, 0.3289], ["O", 0.3416, 0.5921, 0.7467], ["Si", 0.7329, 0.0164, 0.8091], ["O", 0.291, 0.8332, 0.1221], ["O", 0.3882, 0.9141, 0.4629], ["Si", 0.4134, 0.4041, 0.4773], ["O", 0.0657, 0.2393, 0.8274], ["O", 0.5079, 0.4786, 0.3099], ["O", 0.6379, 0.1656, 0.503], ["O", 0.8172, 0.1266, 0.1122], ["O", 0.9283, 0.7007, 0.9294], ["O", 0.0144, 0.038, 0.8707], ["Si", 0.8475, 0.4602, 0.8768], ["O", 0.8225, 0.1567, 0.634], ["O", 0.9753, 0.5801, 0.6401], ["O", 0.376, 0.2493, 0.9631], ["O", 0.6748, 0.9547, 0.9087], ["O", 0.9522, 0.2445, 0.2532], ["Si", 0.1743, 0.7665, 0.1292], ["Si", 0.7724, 0.0383, 0.2015], ["Si", 0.0554, 0.8774, 0.5444], ["O", 0.7466, 0.109, 0.3203], ["Si", 0.2811, 0.6164, 0.8707], ["O", 0.9006, 0.6281, 0.426], ["O", 0.3091, 0.3309, 0.5381], ["O", 0.682, 0.4478, 0.1633], ["O", 0.6532, 0.0431, 0.6966], ["Si", 0.6853, 0.2564, 0.8574], ["O", 0.0197, 0.1863, 0.0399], ["Si", 0.3207, 0.8599, 0.5662], ["Si", 0.3284, 0.6195, 0.6083], ["Si", 0.3193, 0.1647, 0.8688], ["O", 0.6465, 0.3089, 0.3238], ["O", 0.2661, 0.5187, 0.9588], ["O", 0.3583, 0.1246, 0.4062], ["O", 0.7127, 0.767, 0.0333], ["O", 0.8458, 0.9469, 0.7676], ["Si", 0.3602, 0.8325, 0.003], ["Al", 0.7533, 0.8176, 0.1706], ["O", 0.9711, 0.7804, 0.5708], ["Si", 0.286, 0.5333, 0.1002], ["O", 0.63, 0.2665, 0.7183], ["Si", 0.8109, 0.4591, 0.1247], ["O", 0.0506, 0.0557, 0.2559], ["O", 0.3708, 0.3561, 0.3492], ["O", 0.7575, 0.1432, 0.8602], ["O", 0.8645, 0.3396, 0.0816], ["Si", 0.981, 0.9502, 0.7697], ["O", 0.1615, 0.2394, 0.3283], ["O", 0.7129, 0.5269, 0.3723], ["O", 0.76, 0.7164, 0.2687], ["Si", 0.3955, 0.9401, 0.8064], ["Si", 0.6904, 0.1491, 0.6272], ["O", 0.9791, 0.4352, 0.8559], ["O", 0.0293, 0.9205, 0.4195], ["Al", 0.2834, 0.2472, 0.3997], ["O", 0.4891, 0.878, 0.0441], ["O", 0.1195, 0.776, 0.0036], ["O", 0.2796, 0.2189, 0.7538], ["O", 0.3545, 0.7068, 0.9433], ["Si", 0.6384, 0.4399, 0.2968], ["Al", 0.7856, 0.6724, 0.9297], ["Si", 0.0423, 0.348, 0.7605], ["Al", 0.297, 0.3409, 0.6927], ["Si", 0.9034, 0.6646, 0.5633], ["Si", 0.4868, 0.2339, 0.039], ["O", 0.3068, 0.9108, 0.91], ["O", 0.2317, 0.9616, 0.3248], ["O", 0.4975, 0.853, 0.8175], ["O", 0.431, 0.3827, 0.7332], ["Si", 0.5173, 0.9879, 0.1379], ["O", 0.6705, 0.7096, 0.8342], ["O", 0.2103, 0.1186, 0.9341], ["Si", 0.411, 0.4252, 0.2162], ["O", 0.2041, 0.6373, 0.1486], ["O", 0.8069, 0.561, 0.8047], ["O", 0.7692, 0.3564, 0.8616], ["O", 0.1987, 0.6048, 0.5839], ["O", 0.4433, 0.9764, 0.2518], ["Al", 0.1087, 0.5605, 0.6847], ["O", 0.5307, 0.361, 0.5326], ["O", 0.8112, 0.2896, 0.4603], ["O", 0.1429, 0.6428, 0.8265], ["O", 0.814, 0.5272, 0.0039], ["Si", 0.7135, 0.2215, 0.4009], ["O", 0.4176, 0.0703, 0.8378], ["O", 0.8458, 0.9244, 0.2009], ["Si", 0.5506, 0.3863, 0.6711], ["O", 0.032, 0.9754, 0.6451], ["O", 0.8771, 0.5303, 0.2212], ["O", 0.5917, 0.2659, 0.9561], ["O", 0.0074, 0.1644, 0.4593], ["O", 0.3774, 0.7382, 0.5852], ["O", 0.1583, 0.4187, 0.7244], ["O", 0.477, 0.3181, 0.1497]]}, "run_times": ["r²SCAN and HSE06 on the channel's crystal in our DFT code (4 atoms): 11 s on 16 vCPUs (Intel Xeon).", "melt, quench and vibrations of the glass with PET-MAD, 6 runs (116 atoms): 2,184 to 2,346 s each on 4 vCPUs (AMD EPYC).", "r²SCAN relaxation of the glass in our DFT code, 6 runs (116 atoms): 107 to 225 s each on 16 vCPUs (AMD EPYC, Intel Xeon).", "levels of the glass in our DFT code, once with HSE06 and twice with dielectric-dependent PBE0, 6 runs (116 atoms): 189 to 423 s each on 16 vCPUs (AMD EPYC).", "melt and quench of the insulator on the channel with PET-MAD, 10 runs (293 atoms): 692 to 1,812 s each on 16 vCPUs (AMD EPYC, Intel Xeon).", "r²SCAN relaxation of the stack in our DFT code, 10 runs (383 atoms): 244 to 848 s each on 16 vCPUs (AMD EPYC, Intel Xeon)."]}